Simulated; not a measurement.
{"formula": "Mn5Fe", "space_group": "Cmmm", "property": "magnetic ground state among collinear orders", "method": {"name": "r²SCAN", "program": "dft", "known_error": "On metals of V to Ni other than oxides and halides in our tests, it told rightly whether a magnet has a net moment or is an antiferromagnet in 82 of 96, made strong magnets' net moments 14% too large on average, and gave moments to 13 of 22 that have no magnetic order. Its competing phases and elements may have used one too. Put on one zero, their energies agreed within 0.13 meV per atom in nine of ten, but about one magnetic run in fifty ended in another state."}, "notes": ["The moments are spins alone, and a site's is that within a sphere whose radius is about 0.4 of its atom's shortest bond.", "A label such as Mn1 counts that element's sites, in the structure's order.", "r²SCAN puts the magnetic metals Cr, Fe and Co too low in energy beside many of their compounds, so one that has been made can seem unstable, most of all where that element is among its competing phases.", "r²SCAN can give a metal moments that are too large, or that the real one lacks, and can choose the wrong order.", "r²SCAN's large moments on Mn made several metals' volumes over 5% too large in our tests."], "caution": "Some of these results are doubtful; see the notes after them.", "structure": {"cell": {"a": 3.213, "b": 12.061, "c": 4.183}, "sites": [["Mn", "2a", 0, 0, 0], ["Mn", "4i", 0, 0.3357, 0], ["Mn", "4j", 0, 0.1633, 0.5], ["Fe", "2c", 0.5, 0, 0.5]], "relaxed_in": "r²SCAN", "starting_structure": "a calculated one from the Alexandria database"}, "values": {"magnetic_order": "antiferromagnetic", "kind_of_order_is_decided_in_this_method": true, "net_moment_μB_per_formula_unit": 0.0, "site_moments_μB": {"Mn1": [3.42, -3.42], "Mn2": [3.53, -3.53], "Mn3": [3.42, -3.42], "Fe": [2.7, -2.7]}, "list_of_orders": [{"order": "the ground state's order (spins opposed in none of the Fe–Mn3 pairs at 2.54 Å, all of the Mn1–Mn2 pairs at 2.55 Å, all of the Mn2–Mn2 pairs at 2.62 Å and half of the Fe–Mn1 pairs at 2.64 Å)", "energy_meV_per_magnetic_atom": -264}, {"order": "spins opposed in none of the Fe–Mn3 pairs at 2.54 Å, all of the Mn1–Mn2 pairs at 2.55 Å, all of the Mn2–Mn2 pairs at 2.62 Å and none of the Fe–Mn1 pairs at 2.64 Å (2.0 μB on Fe)", "energy_meV_per_magnetic_atom": -247}, {"order": "spins opposed in none of the Fe–Mn3 pairs at 2.54 Å, all of the Mn1–Mn2 pairs at 2.55 Å, none of the Mn2–Mn2 pairs at 2.62 Å and none of the Fe–Mn1 pairs at 2.64 Å", "energy_meV_per_magnetic_atom": -220}, {"order": "spins opposed in all of the Fe–Mn3 pairs at 2.54 Å, all of the Mn1–Mn2 pairs at 2.55 Å, all of the Mn2–Mn2 pairs at 2.62 Å and half of the Fe–Mn1 pairs at 2.64 Å", "energy_meV_per_magnetic_atom": -134}, {"order": "parallel spins", "energy_meV_per_magnetic_atom": 0}, {"order": "Fe opposed to Mn (spins opposed in all of the Fe–Mn3 pairs at 2.54 Å, none of the Mn1–Mn2 pairs at 2.55 Å, none of the Mn2–Mn2 pairs at 2.62 Å and all of the Fe–Mn1 pairs at 2.64 Å)", "energy_meV_per_magnetic_atom": 38}]}, "ground_state": {"method": "r²SCAN", "program": "dft", "energy_above_hull_meV_per_atom": 35}, "notes_on_the_results": {"notes": ["By their coarse meshes of k-points, the list's energies can be several meV off.", "The crystal's relaxation moved far from the starting structure.", "Spins are opposed in all of the Mn1–Mn2 pairs at 2.55 Å and in all of the Mn2–Mn2 pairs at 2.62 Å.", "This is the lowest state found from 62 collinear starts. The list's distances and energies, per Mn or Fe atom, are from rougher runs with fewer k-points, on one structure close to the final one. With the two compared states relaxed and with the full k-points, this state lies 181 meV per Mn or Fe atom below parallel spins. The list leaves out further states, from −206 up.", "In its magnetic order, a distortion shifts atoms by up to 0.04 Å, which is averaged out in the structure that is given."]}}